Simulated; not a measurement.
{"formula": "Ba3SnTeS4", "space_group": "Cmcm", "property": "relaxed structure and formation energy", "method": {"name": "r²SCAN+rVV10", "program": "dft", "known_error": "On compounds with a large volume per atom in our tests, it missed measured formation enthalpies by 0.06 eV per atom and volumes by 1.7% on average. Its competing phases and elements may have used any of our builds. Put on one zero, their energies agreed within 0.13 meV per atom in nine of ten, but about one magnetic run in fifty ended in another state."}, "notes": ["A learned potential took the relaxation's first steps, and DFT finished it. No distortion of lower symmetry was looked for, except any that an order of spins or orbitals brings, so the crystal may be unstable against one.", "The values with spin–orbit coupling rest on a further run, with no atom moved. All the others leave it out.", "The hull is built from a list of measured and predicted phases of these elements, in the same method. Most of those were relaxed by a learned potential and then loosely by DFT, which in a few left the potential's cell as it was.", "A label such as Ba1 counts that element's sites, in the structure's order.", "The formation energy is relative to bcc Ba, grey Sn, trigonal Te and orthorhombic S₈.", "Our list of phases has no other structure of this formula, so none was compared.", "The gap in r²SCAN+rVV10 is typically 20 to 30% too narrow, by our tests.", "With spin–orbit coupling a gap in r²SCAN+rVV10 is usually too narrow, so it needn't be nearer the real one than the gap without."], "structure": {"cell": {"a": 6.968, "b": 16.442, "c": 9.795}, "sites": [["Ba", "4c", 0, 0.0498, 0.25], ["Ba", "8f", 0, 0.3456, 0.0164], ["Sn", "4c", 0, 0.8162, 0.25], ["Te", "4c", 0, 0.504, 0.25], ["S", "8f", 0, 0.1068, 0.5475], ["S", "8g", 0.2264, 0.2313, 0.25]], "relaxed_in": "r²SCAN+rVV10", "before_relaxation": {"source": "a calculated one from the Open Quantum Materials Database", "space_group": "Cmcm", "cell": {"a": 7.04, "b": 16.766, "c": 9.846}, "sites": [["Ba", "4c", 0, 0.0486, 0.25], ["Ba", "8f", 0, 0.3474, 0.0173], ["Sn", "4c", 0, 0.816, 0.25], ["Te", "4c", 0, 0.5047, 0.25], ["S", "8f", 0, 0.1054, 0.5492], ["S", "8g", 0.2256, 0.2324, 0.25]]}}, "values": {"formation_energy_eV_per_atom": -1.796, "energy_above_hull_meV_per_atom": 10, "cohesive_energy_eV_per_atom": 4.57, "band_gap_eV": 2.22, "gap_is_direct": false, "least_direct_gap_eV": 2.29, "density_g_per_cm3": 4.66, "volume_Å3_per_atom": 31.17, "magnetic_order": "none", "formation_energy_with_spin_orbit_eV_per_atom": -1.793, "band_gap_with_spin_orbit_eV": 2.09, "least_direct_gap_with_spin_orbit_eV": 2.16, "dimensions_of_bonding": 3, "is_polar": false, "nearest_neighbours_Å": {"Sn–S": 2.35, "Ba–S": 3.06, "Ba–Te": 3.47}, "neighbours": {"Ba1": "6 S (2 at 3.06, 2 at 3.25 and 2 at 3.37 Å) and 2 Te at 3.56 Å [distorted BaS₆Te₂ triangular dodecahedron]", "Ba2": "7 S at 3.36 to 3.98 Å, 2 Te at 3.47 and 3.60 Å and 1 Sn at 3.73 Å", "Sn": "4 S (2 at 2.35 and 2 at 2.36 Å) [SnS₄ tetrahedron, angles 108 to 115°]", "Te": "6 Ba (2 at 3.47, 2 at 3.56 and 2 at 3.60 Å)", "S1": "1 Sn at 2.35 Å and 5 Ba at 3.06 to 3.98 Å", "S2": "1 Sn at 2.36 Å and 5 Ba (2 at 3.36, 1 at 3.37 and 2 at 3.47 Å)"}, "lowest_mixture_of_other_formulas": [{"formula": "Ba7Sn3S13", "space_group": "Pnma", "share_of_atoms": 0.426, "formation_energy_eV_per_atom": -1.775, "structure_is_from": "the Materials Project"}, {"formula": "Ba2SnTe2S2", "space_group": "P2_1/m", "share_of_atoms": 0.389, "formation_energy_eV_per_atom": -1.533, "structure_is_by_analogy": true}, {"formula": "BaS", "space_group": "Fm-3m", "share_of_atoms": 0.185, "formation_energy_eV_per_atom": -2.448, "structure_is_from": "the Materials Project"}], "energy_above_that_mixture_meV_per_atom": 10}, "notes_on_the_results": {"notes": ["Through its 2 Te and 6 S, Ba1 shares faces with 6 Ba, edges with 6 Ba and 1 Sn, and corners with 4 Ba and 4 Sn. Through its 2 Te and 7 S, Ba2 shares faces with 7 Ba and 1 Sn, edges with 3 Ba and 2 Sn, and corners with 9 Ba. Through its 4 S, Sn shares faces with 2 Ba, edges with 5 Ba, and corners with 4 Ba.", "No moments survive from a start with parallel spins.", "The band gap is indirect, from Γ to the zone-boundary point k = (0, 1, 0). The least direct gap lies at Γ. Here k is in the reciprocal axes of the conventional cell."]}, "run_times": {"relaxation_and_ground_state": ["The learned potential PET-MAD, first guess at the structure, which DFT may not use (18 atoms): 13 s on 4 vCPUs (Intel Xeon).", "r²SCAN+rVV10 single point, 2 runs (18 atoms): 14 s (12 k-points) and 30 s (24 k-points, spin-polarised) on 4 vCPUs (AMD EPYC).", "r²SCAN+rVV10 single point (18 atoms, 72 k-points): 8 s on 16 vCPUs (AMD EPYC).", "r²SCAN+rVV10 relaxation (18 atoms, 24 k-points, 6 steps): 9 s on 16 vCPUs (AMD EPYC).", "r²SCAN+rVV10 single point with band energies (18 atoms, 24 k-points, bands at 49 k-points): 18 s on 16 vCPUs (AMD EPYC).", "r²SCAN+rVV10 single point with band energies (18 atoms, 24 k-points, bands at 8 k-points): 18 s on 4 vCPUs (AMD EPYC).", "r²SCAN+rVV10+SOC single point with band energies, 2 runs (18 atoms, 12 k-points): 18 s (bands at 10 k-points) and 21 s (with a search for the band edges over many further k-points) on 16 vCPUs (AMD EPYC).", "Together these used 25 vCPU-minutes."]}}